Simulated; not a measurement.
{"formula": "Nb5CuSn3", "space_group": "P6_3/mcm", "property": "orbital make-up of the electronic states", "method": {"name": "r²SCAN, with Löwdin's projections of the states", "program": "our DFT code", "known_error": "In our tests on 61 crystals, our DFT code and VASP agreed within 0.05 eV on a centre and 1 point on a share nine times in ten, but another choice of orbitals often changes a share by 10 to 60% of itself, and typically moves a centre by 0.1 eV, or by 0.3 for an early metal's d and 0.7 for a metal's p."}, "notes": ["Our DFT code projects the states on free atoms' orbitals, made orthogonal by Löwdin's method, and our own script averages over energy, so counts and shares are approximate.", "A shell's centre is the mean energy of the middle 80% of its filled states, over all its element's atoms, and its marks are the means around their 10% and 90% points. Its count includes its share of the bonds, so a formally empty shell has one too.", "Energies are from the Fermi level, and states are counted down to −12 eV, or −17 for Nb 4d, Sn 5s and Sn 5p. A shell may have gaps between its marks, so its centre is a mean and needn't be a level. Weight in a distant band can pull a mark far out, and the centre too.", "Densities of states are of both spins, and are converged to about 5%, except beside narrow peaks and in dips. Those at the Fermi level are averaged over about 0.1 eV, so beside a steep edge they take in its tail.", "The rest of the states lies in shells that aren't named, such as most elements' outer s, or in no orbital, as between the atoms. Most metals' empty p shells aren't projected on, so their neighbours' counts and shares take in part of that weight.", "These states are calculated without spin–orbit coupling, which would split Sn 5p."], "structure": {"cell": {"a": 8.265, "c": 5.58}, "sites": [["Nb", "4d", "1/3", "2/3", 0], ["Nb", "6g", 0.2656, 0, 0.25], ["Cu", "2b", 0, 0, 0], ["Sn", "6g", 0.6137, 0, 0.25]], "relaxed_in": "r²SCAN", "starting_structure": "a calculated one from the Open Quantum Materials Database"}, "values": {"filled_shells": {"Nb 4d": {"electrons_per_atom": 4.4, "centre_eV": -2.34, "lower_mark_eV": -5.3, "upper_mark_eV": -0.6}, "Cu 3d": {"electrons_per_atom": 9.6, "centre_eV": -3.45, "lower_mark_eV": -4.3, "upper_mark_eV": -1.8}, "Sn 5s": {"electrons_per_atom": 1.2, "centre_eV": -8.45, "lower_mark_eV": -9.7, "upper_mark_eV": -5.1}, "Sn 5p": {"electrons_per_atom": 2.8, "centre_eV": -3.44, "lower_mark_eV": -5.8, "upper_mark_eV": -1.6}}, "states_at_the_fermi_level_per_eV_per_atom": 0.5, "mean_states_per_eV_per_atom_in_ranges_from_the_fermi_level": {"−1.5 to 0 eV": 0.63, "−0.3 to 0 eV": 0.48, "0 to 0.3 eV": 0.6, "0 to 1.5 eV": 0.84}, "shares_at_the_fermi_level_percent": {"Nb 4d": 85, "Sn 5p": 5, "Cu 3d": 4, "Sn 5s": 1, "the rest": 5}, "states_at_the_fermi_level_per_eV_per_atom_of_its_element": {"Nb 4d": 0.77, "Cu 3d": 0.18, "Sn 5s": 0.01, "Sn 5p": 0.077}}, "ground_state": {"method": "r²SCAN", "program": "our DFT code", "energy_above_hull_meV_per_atom": 3, "magnetic_order": "none"}, "notes_on_the_results": {"notes": ["Within 1.5 eV of the Fermi level the density of states, per eV and atom and averaged over about 0.1 eV, is highest (1.25) at +1.00 eV. Within 1.5 eV of the Fermi level it is lowest (0.44) at −0.55 eV."]}, "run_times": {"this_property": ["Our DFT code, r²SCAN single point with density of states (18 atoms, 175 k-points, 972-point k-mesh for the density of states): 8.1 min on 4 vCPUs (AMD EPYC 7R43)."]}}